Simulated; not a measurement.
{"formula": "SrCa7Mn6Al2O20", "space_group": "P1", "property": "Bader charges", "method": {"name": "r²SCAN+U (U = 1.7 eV on Mn), with Bader's analysis of the density", "program": "our DFT code", "known_error": "In our tests on over 100 crystals, our DFT code's and VASP's mean charges of an element differed by 0.01 e in the median, and by about 0.3 e at most, in perchlorates, where our DFT code's match a calculation with all the electrons."}, "notes": ["Sites are numbered by element in the order of the structure's list, and are given only where an element's atoms differ by 0.05 e or more.", "A Bader charge is not an oxidation state: in a salt it's usually smaller, and in an alloy it also counts how the atoms share the space.", "Our own script averages the atoms' charges, and gives any maximum of the density on a bond between two like atoms of a non-metal or metalloid to those atoms.", "The remaining notes are on the crystal's structure and ground state.", "In our tests on oxides, the gap in r²SCAN with a U missed measured ones by 0.5 eV on average, and was about as often too wide as too narrow.", "r²SCAN+U can choose the wrong magnetic order, or give one to a crystal that really has none."], "caution": "The crystal's structure or ground state is in some doubt; see the notes after the results.", "values": {"mean_charges_e": {"Sr": 1.61, "Ca": 1.59, "Mn": 1.76, "Al": 2.54, "O": -1.42}, "charges_of_unlike_sites_e": {"Mn1": 1.82, "Mn2": 1.69, "Mn3": 1.77, "Mn4": 1.82, "Mn5": 1.77, "Mn6": 1.7, "O1": -1.35, "O2": -1.38, "O3": -1.34, "O4": -1.62, "O5": -1.6, "O6": -1.31, "O7": -1.28, "O8": -1.56, "O9": -1.33, "O10": -1.29, "O11": -1.28, "O12": -1.28, "O13": -1.62, "O14": -1.6, "O15": -1.32, "O16": -1.56, "O17": -1.34, "O18": -1.31, "O19": -1.34, "O20": -1.7}, "mean_basin_volumes_Å3": {"Sr": 16.3, "Ca": 11.8, "Mn": 8.9, "Al": 3.5, "O": 13.9}}, "structure": {"cell": {"a": 7.543, "b": 7.628, "c": 7.578, "alpha": 90.18, "beta": 89.87, "gamma": 90.08}, "sites": [["Sr", "1a", 0.0006, -0.0043, -0.0044], ["Ca", "1a", -0.0006, 0.5312, 0.4675], ["Ca", "1a", 0.0001, 0.9868, 0.4767], ["Ca", "1a", 0.4981, 0.5098, 0.932], ["Ca", "1a", 0.4998, 0.9982, 0.4836], ["Ca", "1a", 0.5008, 0.526, 0.4659], ["Ca", "1a", 0.5015, 0.0193, 0.9687], ["Ca", "1a", 0.9991, 0.5222, 0.0219], ["Mn", "1a", 0.2543, 0.754, 0.7161], ["Mn", "1a", 0.2573, 0.755, 0.2243], ["Mn", "1a", 0.266, 0.2525, 0.2313], ["Mn", "1a", 0.7457, 0.7539, 0.7167], ["Mn", "1a", 0.7351, 0.2529, 0.2324], ["Mn", "1a", 0.7437, 0.755, 0.2251], ["Al", "1a", 0.2229, 0.2711, 0.7586], ["Al", "1a", 0.7775, 0.2724, 0.7595], ["O", "1a", 0.0002, 0.7703, 0.2552], ["O", "1a", 0.0002, 0.233, 0.2657], ["O", "1a", 0.2326, 0.7355, 0.9701], ["O", "1a", 0.2487, 0.0684, 0.6576], ["O", "1a", 0.2912, 0.4695, 0.6711], ["O", "1a", 0.2891, 0.0017, 0.2083], ["O", "1a", 0.2962, 0.7649, 0.4656], ["O", "1a", 0.3155, 0.2619, 0.9689], ["O", "1a", 0.2466, 0.5015, 0.242], ["O", "1a", 0.5001, 0.7844, 0.7571], ["O", "1a", 0.5004, 0.261, 0.3308], ["O", "1a", 0.7046, 0.7675, 0.4659], ["O", "1a", 0.7497, 0.0686, 0.6611], ["O", "1a", 0.712, 0.4699, 0.6685], ["O", "1a", 0.759, 0.5018, 0.2469], ["O", "1a", 0.6847, 0.2674, 0.9704], ["O", "1a", 0.7663, 0.7334, 0.9709], ["O", "1a", 0.7102, 0.0018, 0.2042], ["O", "1a", 1, 0.7526, 0.6866], ["O", "1a", 1.0004, 0.2998, 0.807]], "relaxed_in": "r²SCAN+U (U = 1.7 eV on Mn)", "starting_structure": "a calculated one from the Materials Project"}, "ground_state": {"method": "r²SCAN+U", "program": "our DFT code", "energy_above_hull_meV_per_atom": 77, "magnetic_order": "ferrimagnetic"}, "notes_on_the_results": {"notes": ["The remaining notes are on the crystal's structure and ground state.", "The crystal's relaxation moved far from the starting structure.", "The crystal's structure is within 0.1 Å of space group Pm."]}, "run_times": {"this_property": ["Our DFT code, r²SCAN+U single point with Bader charges (36 atoms, 96 k-points, spin-polarised): 3.2 min on 16 vCPUs (AMD EPYC)."]}}